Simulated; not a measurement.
{"step": "N2H4* → 2 NH2*", "face": "Pt(111)", "about": "Part of a network of reactions for the thermal atomic layer deposition of Pt on itself. The slab was cut from the crystal at rev-vdW-DF2's lattice (a = 3.954 Å), and is 6.8 Å thick, with its lowest 50% of atoms held. In rev-vdW-DF2's tests of this slab with Cl, CO and an adatom, a finer k-mesh than the energies' moved an energy of adsorption by up to 0.02 eV (1.5%), a wider cell (where the site was the same) by 0.03 eV (1.7%), and more held layers by 0.04 eV (2.7%), where the percentages are of those energies' mean size.", "method": "Plane-wave PAW DFT in our DFT code. rev-vdW-DF2 made the structures and vibrations, from starts that learned potentials proposed, and r²SCAN+rVV10, optB88-vdW and RPBE are single points on those structures. optB88-vdW is close kin to rev-vdW-DF2, so their agreement shows little, and RPBE has no dispersion, so it binds large fragments too weakly. A star marks what is adsorbed. Each fragment is alone in its cell on a clean face, where a film that grows is crowded and rough. Energies are electronic, with no zero-point energy unless they say so. The slab is Pt76, with its lowest 38 atoms held, in a cell of 1.29 nm² by 22.5 Å, with a dipole correction. Its k-mesh is 2×2 shifted for structures and 3×3 shifted for energies, which are extrapolated from a Gaussian smearing of 0.2 eV. Each energy had a search for lower electronic states. rev-vdW-DF2's also tested for a magnet, and the other methods have spin only where it found one. Wavenumbers are with the slab held still, so by the reduced mass the stretch of a bond to one of its atoms is too low, by up to about half where that atom is much the lighter. Reactants and products are each at their lowest found, and apart, from runs that aren't among those timed here. Free molecules and solids were relaxed in rev-vdW-DF2 too, in cells and meshes of their own, and each method has one cutoff for them and the slab. Atoms count as bonded within 1.22 times the sum of their covalent radii plus 0.1 Å, and hollows of different stacking aren't told apart.", "search": "The learned potential PET-MAD began 18 scans and 40 guesses with the bonds half made, and refined the lowest, which it also tried at 24 other places. Another learned potential climbed from 32 copies of the lowest tops. DFT tried 1 of the lowest paths, and a lower one may exist. Moves between sites and conformers are taken to be faster than the step. One calculator jumped between all these structures, which is the likely cause of any warning on its trajectory's energy.", "known_errors": ["Against 15 barriers of small molecules on Ru, Rh, Ir and NiAl, derived from measurements (three are those of functionals that match molecular beams, one of them RPBE), the mean absolute error was 0.41 eV (46% of the mean size) in rev-vdW-DF2, 0.50 (55%) in r²SCAN+rVV10, 0.35 (39%) in optB88-vdW and 0.16 (18%) in RPBE. On average rev-vdW-DF2 put the 7 from the gas 0.56 eV (77%) too low, the 5 splittings on the surface 0.29 eV (31%) too low and the 3 recombinations 0.28 eV (22%) too high. In rev-vdW-DF2, 29 differences between them of over 0.2 eV (0.87 on average) were 58% off, and 86% had the right sign. So rev-vdW-DF2 missed our pass mark (0.2 eV and 25%, with differences under 50% off and 85% right in sign). RPBE met it. Trends between faces are barely tested. No measured case had a halogen, a precursor or a large ligand, or was on Mo or a silicide.", "A random 162 steps were searched again on PET-MAD alone, about three times as hard and from another seed. In rev-vdW-DF2 its top was over 0.1 eV lower (about 14% of a typical barrier) in 24, and that much higher in 11. Only 10 of the lower ones were converged saddles that lead to the products, and those were at most 0.5 eV lower.", "As a test of the program alone, VASP made r²SCAN+rVV10 single points on the same structures for 1099 steps of smaller fragments without spin. Its barriers differed from our DFT code's by a mean 0.004 eV (0.6% of their mean size), and by at most 0.03."], "outcome": "On the lowest proposed path DFT couldn't converge this step's saddle, so the barrier is only an estimate, which may be too high or too low. The top is no stationary point: DFT relaxed it with its reacting coordinates held where PET-MAD's path was highest, and with springs on any other bond within the adsorbate that was about to part. ", "reaction_energy_eV": {"rev-vdW-DF2": -0.7, "r²SCAN+rVV10": -0.93, "optB88-vdW": -0.64, "RPBE": -0.38, "range": "0.55 eV, 83% of their mean size (0.29 eV without RPBE)", "signs": "agree"}, "in_rev-vdW-DF2": {"apart": {"N2H4*": "N to 1 Pt", "NH2*": "N to 2 Pt"}, "at_the_top": {"bonds_to_the_slab_Å": {"N1–Pt(s)": [1.98], "N4–Pt(s)": [1.98]}, "own_bonds_Å": {"N1–H2": 1.02, "N1–H3": 1.02, "N4–H5": 1.02, "N4–H6": 1.02}, "bader_charge_e": 0.04, "bader_charges_e": {"N1": -0.76, "H2": 0.39, "H3": 0.39, "N4": -0.76, "H5": 0.39, "H6": 0.39}, "work_function_eV": {"clean": 5.95, "with_it": 4.83}, "d_band_centre_of_the_bonded_atoms_when_clean_eV": -2.18, "largest_move_of_a_slab_atom_Å": 0.14, "wavenumbers_cm-1": "184i 132 142 220 485 504 511 570 734 805 811 814 1427 1444 3327 3333 3456 3458", "structure_Å": "N1 0.00 0.00 2.01; H2 -0.15 -0.89 2.50; H3 0.50 0.68 2.59; N4 -1.90 0.83 2.01; H5 -1.74 1.66 2.59; H6 -2.44 0.11 2.50; Pt(s) 0.45 -0.06 0.08; Pt(s) -2.26 1.11 0.08"}}, "notes": ["No barrier was sought between the gas and its adsorbed state."], "run_times": ["a search for a fragment's poses with the learned potential PET-MAD (82 atoms): 253 s on 16 vCPUs (Intel Xeon).", "a search for a step's saddles with the learned potential PET-MAD (82 atoms): 1,713 s on 16 vCPUs (AMD EPYC).", "rev-vdW-DF2 search for a saddle and its ends in our DFT code, with the learned potential PET-MAD choosing the steps, 2 runs (82 atoms): 344 to 2,088 s each on 16 vCPUs (AMD EPYC, Intel Xeon).", "rev-vdW-DF2 relaxation of a slab in our DFT code (76 atoms): 85 s on 16 vCPUs (Intel Xeon).", "rev-vdW-DF2 single point on a slab in our DFT code, with a search for lower electronic states, 3 runs (76 to 82 atoms): 46 to 553 s each on 16 vCPUs (AMD EPYC, Intel Xeon).", "r²SCAN+rVV10 single point on a slab in our DFT code, with a search for lower electronic states, 2 runs (76 to 82 atoms): 208 to 265 s each on 16 vCPUs (AMD EPYC, Intel Xeon).", "optB88-vdW single point on a slab in our DFT code, with a search for lower electronic states, 2 runs (76 to 82 atoms): 67 to 71 s each on 16 vCPUs (AMD EPYC).", "RPBE single point on a slab in our DFT code, with a search for lower electronic states, 2 runs (76 to 82 atoms): 53 to 78 s each on 16 vCPUs (AMD EPYC).", "searches for saddles and their ends with a learned potential, and not DFT (82 atoms): 17 s on one shared H100.", "rev-vdW-DF2 force constants of an adsorbate by finite differences in our DFT code (82 atoms): 555 s on 16 vCPUs (AMD EPYC)."]}